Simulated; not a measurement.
{"material": "I4/mmm In(110) on Pnma YAlO₃(100)", "family": "metals on semiconductors and insulators", "design": {"substrate": "YAlO3", "film": "In", "fit": 1}, "method": "One abrupt interface between two stoichiometric slabs in vacuum, at 0 K, with the film strained to the substrate. Indices are on the axes of each space group's standard setting. Each crystal was relaxed beforehand in r²SCAN+rVV10 in VASP. The learned potential PET-MAD ranked its faces and endings, and with D3 chose the arrangement, and but for magnetic metals and some other magnets set the film's thinning and inner displacements and each slab's far face, which DFT holds as they are. r²SCAN+rVV10 in our DFT code (PAW, 480 eV, dipole correction) relaxed up to 6 Å on each side of the interface, and the same atoms of each slab alone, for up to three pairs of endings. The values are those of the pair with the highest work of separation less the cost of its two cuts, which is the potential's less what the bare slabs gain in DFT. Band edges are those of the unstrained bulk crystals in HSE06, plus any spin–orbit shift from r²SCAN in VASP, lined up by the atoms' potentials in each slab's middle, and followed to the interface along any field there.", "check_against_measurements": {"summary": "The barriers were compared with published measurements on 249 pairs, whatever face was measured and with a pair's two barriers related by its measured gap, and were 0.45 eV off for electrons and 0.53 for holes (root mean square), with the largest misses on wide gaps. Their differences between two substrates under one metal beat predicting none, though for electrons only narrowly without the gaps of over 5 eV, but those between two metals on one substrate didn't: they were 0.44 eV off against 0.38, though 70% of those measured at 0.2 eV or more had the right sign. The works were compared with those of 62 pairs, mostly from liquid drops on ceramics or glass and then raised by 28% (the median by which the solid metals' calculated surface energies exceed their liquids' measured surface tensions), and were 0.76 J/m² too high on average, most of all on nitrides, SiC and diamond, and their differences were worse than predicting none (1.04 against 0.54 J/m²). The dipole is unchecked. Where two metals' barriers were calculated to differ by 0.65 eV or more, the measured difference was typically a third of that, so a ranking of metals is the calculation's, and may not hold in real contacts. The 25 electron barriers that were calculated at 0.6 eV or less, with 1.5 eV or more for holes, were 0.5 eV too low on average. About a fifth of the library was added after this comparison: most of its magnets, ordered alloys and semimetals, every crystal of over 24 atoms, and those with Pr, Nd or a noble gas. Eleven electron barriers with those metals, seven of them Cr's, were then 0.77 eV off, or 0.43 without Cr on BN, which was 2.2 eV too low. Three more were stopped unfinished.", "properties": {"electron barrier": {"bar": "missed, with an error in a change of substrate of 0.63 eV, against a bar of 0.40 and 1.31 for predicting no change", "least_change_taken_as_resolved": "0.65 eV"}, "hole barrier": {"bar": "missed, with an error in a change of substrate of 0.80 eV, against a bar of 0.40 and 1.71 for predicting no change", "least_change_taken_as_resolved": "0.8 eV"}}, "failed": {"a barrier's change between two metals on one substrate": "an error of 0.44 eV, against a bar of 0.40 and 0.38 for predicting no change", "work of separation": "an error in a change of 1.04 J/m², against a bar of 0.45 and 0.54 for predicting no change"}}, "warnings": ["Nothing tests how far the two crystals would react in time, or whether this interface could be grown. Other faces, endings or oxygen contents can give very different values."], "caution": "Some of these results are doubtful; see the notes after them.", "substrate": {"formula": "YAlO3", "space_group": "Pnma", "face": "(100)", "cells_in_the_ending": 1, "outer_planes_before_relaxing": "O₂, YAl₂O at 1.0 Å, YO at 1.3 Å, O₂ at 2.2 Å", "on_the_relaxed_bare_face": "each element's outermost atom lies at a depth of 0.0 Å for O, 0.6 Å for Y and 1.0 Å for Al", "hse06_gap_eV": 7.36, "r2scan_rvv10_gap_without_spin_orbit_coupling_eV": 6.24, "spin_orbit_coupling_included": true, "bare_ionisation_energy_eV": 7.95, "bare_electron_affinity_eV": 0.59}, "film": {"formula": "In", "space_group": "I4/mmm", "face": "(110)", "cells_in_the_ending": 1, "outer_planes_before_relaxing": "In, In at 2.3 Å", "note": "The lattice lengths are the unstrained crystal's, and the bare levels the strained film's.", "bare_work_function_eV": 4.14}, "fit": "10 cells of In(110) on 3 of YAlO₃(100), with [3-3-1] along [010], in 114.1 Å² and 260 atoms; the film is strained by +4.0% and −0.6% in the plane and −2.8% along its normal", "values": {"electron_barrier_eV": 2.79, "hole_barrier_eV": 4.57, "work_of_separation_J_per_m2": 0.74, "shortest_distance_across_A": 2.3, "interface_dipole_eV": 0.76}, "standard_errors": {}, "definitions": {"electron_barrier_eV": "The substrate's conduction edge less the Fermi level.", "hole_barrier_eV": "The Fermi level less the substrate's valence edge.", "work_of_separation_J_per_m2": "The energy to part the interface into two relaxed slabs, with the film still strained.", "shortest_distance_across_A": "The shortest distance between an atom of the substrate and one of the film.", "interface_dipole_eV": "How far joining raises the film's levels against the substrate's, from where a common vacuum level puts them."}, "search": ["the learned potential PET-MAD, with D3's dispersion, relaxed 32 placings, and has a work of separation of 0.80 J/m² for this one", "YAlO₃ ends, before relaxing and in one cell of its face, in O₂, YAl₂O at 1.0 Å, YO at 1.3 Å, O₂ at 2.2 Å"], "other_endings": [], "bonding": "shortest distance across 2.30 Å (In–O, the film's atom first); contacts within 1.17 times their covalent radii and 0.7 Å of both atoms' shortest: In–O 5.3 per nm² at 2.30–2.37 Å, In–Y 2.6 per nm² at 3.25–3.30 Å", "structure": {"cell_A": [[0.0, 7.359, 0.0], [-15.504, 0.0, 0.0], [0.0, 0.0, 43.2]], "symbols": "O O Y O Al Al O Y O O O O Y O Al Al O Y O O O O Y O Al Al O Y O O O O Y O Al Al O Y O O O O Y O Al Al O Y O O O O Y O Al Al O Y O O O O Y O Al Al O Y O O O O Y O Al Al O Y O O O O Y O Al Al O Y O O O O Y O Al Al O Y O O O O Y O Al Al O Y O O O O Y O Al Al O Y O O O O Y O Al Al O Y O O O O Y O Al Al O Y O O O O Y O Al Al O Y O O O O Y O Al Al O Y O O O O Y O Al Al O Y O O O O Y O Al Al O Y O O O O Y O Al Al O Y O O O O Y O Al Al O Y O O O O Y O Al Al O Y O O In In In In In In In In In In In In In In In In In In In In In In In In In In In In In In In In In In In In In In In In In In In In In In In In In In", "substrate_atoms": 210, "positions_from_the_learned_potential_A": [[-6.82, 3.56, 6.9], [-6.82, 0.12, 6.91], [-7.61, 5.52, 7.56], [-9.91, 1.84, 7.63], [-10.46, 0.09, 7.91], [-10.46, 3.59, 7.91], [-5.38, 5.52, 7.83], [-7.72, 1.84, 7.99], [-8.83, 3.98, 8.86], [-8.83, 7.06, 8.86], [-6.21, 3.37, 9.46], [-6.2, 0.31, 9.46], [-10.22, 5.52, 10.17], [-8.18, 1.84, 10.35], [-7.76, 0.02, 10.46], [-7.76, 3.66, 10.46], [-7.33, 5.52, 10.55], [-5.22, 1.84, 10.79], [-9.26, 4.01, 11.59], [-9.26, 7.03, 11.59], [-6.69, 3.36, 12.05], [-6.69, 0.32, 12.05], [-7.81, 5.52, 12.87], [-9.91, 1.84, 13.03], [-10.34, 0.0, 13.14], [-10.34, 3.68, 13.14], [-5.6, 5.52, 13.25], [-7.69, 1.84, 13.42], [-8.82, 4.0, 14.24], [-8.82, 7.04, 14.24], [-6.23, 3.36, 14.7], [-6.23, 0.32, 14.7], [-10.28, 5.52, 15.52], [-8.18, 1.84, 15.69], [-7.75, 0.0, 15.8], [-7.75, 3.68, 15.8], [-7.32, 5.52, 15.91], [-5.23, 1.84, 16.07], [-9.27, 4.0, 16.9], [-9.27, 7.04, 16.9], [-6.69, 3.36, 17.35], [-6.69, 0.32, 17.35], [-7.81, 5.52, 18.18], [-9.91, 1.84, 18.34], [-10.34, 0.0, 18.45], [-10.34, 3.68, 18.45], [-5.6, 5.52, 18.56], [-7.69, 1.84, 18.73], [-8.81, 4.0, 19.55], [-8.81, 7.04, 19.55], [-6.23, 3.36, 20.04], [-6.23, 0.31, 20.04], [-10.29, 5.52, 20.78], [-8.16, 1.84, 21.03], [-7.75, 7.35, 21.13], [-7.75, 3.69, 21.12], [-7.31, 5.52, 21.27], [-5.25, 1.84, 21.42], [-9.3, 4.01, 22.14], [-9.3, 7.03, 22.15], [-6.71, 3.37, 22.79], [-6.71, 0.31, 22.8], [-7.78, 5.52, 23.55], [-10.02, 1.84, 23.67], [-10.26, 7.28, 23.68], [-10.26, 3.76, 23.67], [-5.62, 5.52, 23.95], [-7.84, 1.83, 24.14], [-8.77, 3.87, 24.72], [-8.77, 7.17, 24.74], [-1.65, 3.56, 6.9], [-1.65, 0.12, 6.91], [-2.44, 5.52, 7.56], [-4.74, 1.84, 7.63], [-5.29, 0.09, 7.91], [-5.29, 3.59, 7.91], [-0.22, 5.52, 7.83], [-2.55, 1.84, 7.99], [-3.67, 3.98, 8.86], [-3.67, 7.06, 8.86], [-1.04, 3.37, 9.46], [-1.04, 0.31, 9.46], [-5.05, 5.52, 10.17], [-3.02, 1.84, 10.35], [-2.59, 0.02, 10.46], [-2.59, 3.66, 10.46], [-2.16, 5.52, 10.55], [-0.05, 1.84, 10.79], [-4.09, 4.01, 11.59], [-4.09, 7.03, 11.59], [-1.52, 3.36, 12.05], [-1.52, 0.32, 12.05], [-2.64, 5.52, 12.87], [-4.74, 1.84, 13.03], [-5.17, 0.0, 13.14], [-5.17, 3.68, 13.14], [-0.43, 5.52, 13.25], [-2.52, 1.84, 13.42], [-3.65, 4.0, 14.24], [-3.65, 7.04, 14.24], [-1.07, 3.36, 14.7], [-1.07, 0.32, 14.7], [-5.11, 5.52, 15.52], [-3.01, 1.84, 15.69], [-2.58, 0.0, 15.8], [-2.58, 3.68, 15.8], [-2.15, 5.52, 15.91], [-0.06, 1.84, 16.07], [-4.1, 4.0, 16.9], [-4.1, 7.04, 16.9], [-1.52, 3.36, 17.35], [-1.52, 0.32, 17.35], [-2.64, 5.52, 18.18], [-4.74, 1.84, 18.34], [-5.17, 0.0, 18.45], [-5.17, 3.68, 18.45], [-0.43, 5.52, 18.56], [-2.52, 1.84, 18.73], [-3.64, 4.0, 19.55], [-3.64, 7.04, 19.55], [-1.07, 3.37, 20.04], [-1.06, 0.31, 20.04], [-5.11, 5.52, 20.79], [-3.0, 1.84, 21.03], [-2.59, 7.35, 21.13], [-2.59, 3.69, 21.13], [-2.15, 5.52, 21.27], [-0.09, 1.84, 21.41], [-4.13, 4.0, 22.15], [-4.13, 7.04, 22.16], [-1.54, 3.37, 22.8], [-1.54, 0.31, 22.79], [-2.62, 5.52, 23.56], [-4.85, 1.84, 23.7], [-5.08, 7.28, 23.7], [-5.09, 3.76, 23.69], [-0.44, 5.52, 23.91], [-2.66, 1.85, 24.17], [-3.61, 3.86, 24.76], [-3.58, 7.19, 24.75], [-11.99, 3.56, 6.9], [-11.98, 0.12, 6.91], [-12.78, 5.52, 7.56], [-15.07, 1.84, 7.63], [-0.12, 0.09, 7.91], [-0.12, 3.59, 7.91], [-10.55, 5.52, 7.83], [-12.88, 1.84, 7.99], [-14.0, 3.98, 8.86], [-14.0, 7.06, 8.86], [-11.37, 3.37, 9.46], [-11.37, 0.31, 9.46], [-15.39, 5.52, 10.17], [-13.35, 1.84, 10.35], [-12.92, 0.02, 10.46], [-12.92, 3.66, 10.46], [-12.5, 5.52, 10.55], [-10.39, 1.84, 10.79], [-14.43, 4.01, 11.59], [-14.43, 7.03, 11.59], [-11.85, 3.36, 12.05], [-11.85, 0.32, 12.05], [-12.98, 5.52, 12.87], [-15.07, 1.84, 13.03], [0.0, 0.0, 13.14], [0.0, 3.68, 13.14], [-10.77, 5.52, 13.25], [-12.86, 1.84, 13.42], [-13.99, 4.0, 14.24], [-13.99, 7.04, 14.24], [-11.4, 3.36, 14.7], [-11.4, 0.32, 14.7], [-15.44, 5.52, 15.52], [-13.35, 1.84, 15.69], [-12.92, 0.0, 15.8], [-12.92, 3.68, 15.8], [-12.49, 5.52, 15.91], [-10.4, 1.84, 16.07], [-14.44, 4.0, 16.9], [-14.44, 7.04, 16.9], [-11.85, 3.36, 17.35], [-11.85, 0.32, 17.35], [-12.98, 5.52, 18.18], [-15.07, 1.84, 18.34], [0.0, 0.0, 18.45], [0.0, 3.68, 18.45], [-10.77, 5.52, 18.56], [-12.86, 1.84, 18.73], [-13.98, 4.0, 19.55], [-13.98, 7.04, 19.55], [-11.4, 3.36, 20.03], [-11.4, 0.32, 20.03], [-15.45, 5.52, 20.79], [-13.34, 1.84, 21.03], [-12.92, 7.35, 21.12], [-12.92, 3.69, 21.12], [-12.49, 5.52, 21.25], [-10.41, 1.84, 21.4], [-14.47, 3.99, 22.15], [-14.47, 7.05, 22.14], [-11.86, 3.37, 22.76], [-11.87, 0.3, 22.76], [-12.96, 5.52, 23.54], [-15.2, 1.84, 23.7], [-15.42, 7.28, 23.68], [-15.42, 3.76, 23.71], [-10.8, 5.52, 23.95], [-12.99, 1.84, 24.1], [-13.9, 3.86, 24.73], [-13.93, 7.17, 24.72], [-4.74, 4.03, 36.3], [-5.51, 6.23, 34.0], [-4.74, 4.03, 31.73], [-6.25, 6.28, 27.72], [-4.14, 3.96, 26.98], [-7.84, 5.5, 36.3], [-8.62, 0.34, 34.0], [-7.84, 5.5, 31.73], [-8.31, 0.63, 29.54], [-9.32, 6.78, 26.93], [-6.29, 1.08, 36.3], [-7.07, 3.29, 34.0], [-6.29, 1.08, 31.73], [-6.9, 3.79, 29.4], [-6.44, 1.94, 27.02], [-12.49, 4.03, 36.3], [-13.27, 6.23, 34.0], [-12.49, 4.03, 31.73], [-13.24, 6.03, 29.35], [-13.4, 3.9, 26.97], [-10.94, 6.97, 36.3], [-11.72, 1.81, 34.0], [-10.94, 6.97, 31.73], [-11.72, 1.8, 29.7], [-11.34, 1.65, 26.87], [-9.39, 2.55, 36.3], [-10.17, 4.76, 34.0], [-9.39, 2.56, 31.73], [-10.21, 4.91, 29.53], [-9.1, 3.66, 26.97], [-0.09, 5.5, 36.3], [-0.86, 0.34, 34.0], [-0.09, 5.5, 31.73], [-0.97, 0.19, 29.52], [-0.81, 5.27, 27.15], [-14.04, 1.08, 36.3], [-14.82, 3.29, 34.0], [-14.04, 1.08, 31.73], [-15.06, 3.17, 29.48], [-14.12, 0.26, 26.95], [-3.19, 6.97, 36.3], [-3.96, 1.81, 34.0], [-3.19, 6.97, 31.73], [-4.3, 1.51, 29.31], [-3.33, 7.03, 27.02], [-1.64, 2.55, 36.3], [-2.41, 4.76, 34.0], [-1.64, 2.56, 31.73], [-2.61, 4.5, 29.57], [-1.15, 2.04, 27.03]], "relaxed_positions_A": [[-6.82, 3.56, 6.9], [-6.82, 0.12, 6.91], [-7.61, 5.52, 7.56], [-9.91, 1.84, 7.63], [-10.46, 0.09, 7.91], [-10.46, 3.59, 7.91], [-5.38, 5.52, 7.83], [-7.72, 1.84, 7.99], [-8.83, 3.98, 8.86], [-8.83, 7.06, 8.86], [-6.21, 3.37, 9.46], [-6.2, 0.31, 9.46], [-10.22, 5.52, 10.17], [-8.18, 1.84, 10.35], [-7.76, 0.02, 10.46], [-7.76, 3.66, 10.46], [-7.33, 5.52, 10.55], [-5.22, 1.84, 10.79], [-9.26, 4.01, 11.59], [-9.26, 7.03, 11.59], [-6.69, 3.36, 12.05], [-6.69, 0.32, 12.05], [-7.81, 5.52, 12.87], [-9.91, 1.84, 13.03], [-10.34, 0.0, 13.14], [-10.34, 3.68, 13.14], [-5.6, 5.52, 13.25], [-7.69, 1.84, 13.42], [-8.82, 4.0, 14.24], [-8.82, 7.04, 14.24], [-6.23, 3.36, 14.7], [-6.23, 0.32, 14.7], [-10.28, 5.52, 15.52], [-8.18, 1.84, 15.69], [-7.75, 0.0, 15.8], [-7.75, 3.68, 15.8], [-7.32, 5.52, 15.91], [-5.23, 1.84, 16.07], [-9.27, 4.0, 16.9], [-9.27, 7.04, 16.9], [-6.69, 3.36, 17.35], [-6.69, 0.32, 17.35], [-7.81, 5.52, 18.18], [-9.91, 1.84, 18.34], [-10.34, 0.0, 18.45], [-10.34, 3.68, 18.45], [-5.6, 5.52, 18.56], [-7.69, 1.84, 18.73], [-8.8, 4.0, 19.53], [-8.81, 7.04, 19.53], [-6.23, 3.36, 20.03], [-6.23, 0.32, 20.03], [-10.28, 5.52, 20.79], [-8.16, 1.84, 21.01], [-7.75, 7.35, 21.13], [-7.75, 3.68, 21.13], [-7.31, 5.52, 21.25], [-5.25, 1.84, 21.42], [-9.29, 4.0, 22.12], [-9.29, 7.05, 22.13], [-6.7, 3.36, 22.77], [-6.7, 0.32, 22.77], [-7.78, 5.53, 23.56], [-10.02, 1.84, 23.67], [-10.25, 7.29, 23.67], [-10.24, 3.76, 23.66], [-5.61, 5.52, 23.9], [-7.83, 1.83, 24.19], [-8.75, 3.86, 24.7], [-8.76, 7.17, 24.72], [-1.65, 3.56, 6.9], [-1.65, 0.12, 6.91], [-2.44, 5.52, 7.56], [-4.74, 1.84, 7.63], [-5.29, 0.09, 7.91], [-5.29, 3.59, 7.91], [-0.22, 5.52, 7.83], [-2.55, 1.84, 7.99], [-3.67, 3.98, 8.86], [-3.67, 7.06, 8.86], [-1.04, 3.37, 9.46], [-1.04, 0.31, 9.46], [-5.05, 5.52, 10.17], [-3.02, 1.84, 10.35], [-2.59, 0.02, 10.46], [-2.59, 3.66, 10.46], [-2.16, 5.52, 10.55], [-0.05, 1.84, 10.79], [-4.09, 4.01, 11.59], [-4.09, 7.03, 11.59], [-1.52, 3.36, 12.05], [-1.52, 0.32, 12.05], [-2.64, 5.52, 12.87], [-4.74, 1.84, 13.03], [-5.17, 0.0, 13.14], [-5.17, 3.68, 13.14], [-0.43, 5.52, 13.25], [-2.52, 1.84, 13.42], [-3.65, 4.0, 14.24], [-3.65, 7.04, 14.24], [-1.07, 3.36, 14.7], [-1.07, 0.32, 14.7], [-5.11, 5.52, 15.52], [-3.01, 1.84, 15.69], [-2.58, 0.0, 15.8], [-2.58, 3.68, 15.8], [-2.15, 5.52, 15.91], [-0.06, 1.84, 16.07], [-4.1, 4.0, 16.9], [-4.1, 7.04, 16.9], [-1.52, 3.36, 17.35], [-1.52, 0.32, 17.35], [-2.64, 5.52, 18.18], [-4.74, 1.84, 18.34], [-5.17, 0.0, 18.45], [-5.17, 3.68, 18.45], [-0.43, 5.52, 18.56], [-2.52, 1.84, 18.73], [-3.64, 4.0, 19.54], [-3.64, 7.04, 19.54], [-1.06, 3.36, 20.03], [-1.06, 0.32, 20.03], [-5.11, 5.52, 20.8], [-3.0, 1.84, 21.01], [-2.58, 7.36, 21.13], [-2.58, 3.69, 21.13], [-2.15, 5.52, 21.25], [-0.08, 1.85, 21.42], [-4.13, 3.99, 22.14], [-4.12, 7.04, 22.14], [-1.54, 3.37, 22.78], [-1.53, 0.32, 22.78], [-2.61, 5.52, 23.57], [-4.85, 1.84, 23.68], [-5.07, 7.28, 23.68], [-5.08, 3.76, 23.67], [-0.43, 5.53, 23.87], [-2.65, 1.86, 24.19], [-3.61, 3.87, 24.73], [-3.58, 7.19, 24.73], [-11.99, 3.56, 6.9], [-11.98, 0.12, 6.91], [-12.78, 5.52, 7.56], [-15.07, 1.84, 7.63], [-0.12, 0.09, 7.91], [-0.12, 3.59, 7.91], [-10.55, 5.52, 7.83], [-12.88, 1.84, 7.99], [-14.0, 3.98, 8.86], [-14.0, 7.06, 8.86], [-11.37, 3.37, 9.46], [-11.37, 0.31, 9.46], [-15.39, 5.52, 10.17], [-13.35, 1.84, 10.35], [-12.92, 0.02, 10.46], [-12.92, 3.66, 10.46], [-12.5, 5.52, 10.55], [-10.39, 1.84, 10.79], [-14.43, 4.01, 11.59], [-14.43, 7.03, 11.59], [-11.85, 3.36, 12.05], [-11.85, 0.32, 12.05], [-12.98, 5.52, 12.87], [-15.07, 1.84, 13.03], [0.0, 0.0, 13.14], [0.0, 3.68, 13.14], [-10.77, 5.52, 13.25], [-12.86, 1.84, 13.42], [-13.99, 4.0, 14.24], [-13.99, 7.04, 14.24], [-11.4, 3.36, 14.7], [-11.4, 0.32, 14.7], [-15.44, 5.52, 15.52], [-13.35, 1.84, 15.69], [-12.92, 0.0, 15.8], [-12.92, 3.68, 15.8], [-12.49, 5.52, 15.91], [-10.4, 1.84, 16.07], [-14.44, 4.0, 16.9], [-14.44, 7.04, 16.9], [-11.85, 3.36, 17.35], [-11.85, 0.32, 17.35], [-12.98, 5.52, 18.18], [-15.07, 1.84, 18.34], [0.0, 0.0, 18.45], [0.0, 3.68, 18.45], [-10.77, 5.52, 18.56], [-12.86, 1.84, 18.73], [-13.98, 4.0, 19.53], [-13.97, 7.04, 19.53], [-11.4, 3.36, 20.02], [-11.4, 0.32, 20.02], [-15.45, 5.52, 20.8], [-13.34, 1.84, 21.01], [-12.92, 7.36, 21.12], [-12.92, 3.68, 21.12], [-12.49, 5.52, 21.24], [-10.41, 1.84, 21.41], [-14.47, 3.99, 22.13], [-14.46, 7.06, 22.12], [-11.86, 3.37, 22.75], [-11.87, 0.32, 22.76], [-12.95, 5.53, 23.55], [-15.2, 1.84, 23.7], [-15.41, 7.29, 23.66], [-15.4, 3.76, 23.68], [-10.78, 5.52, 23.89], [-12.98, 1.84, 24.16], [-13.9, 3.86, 24.71], [-13.92, 7.18, 24.71], [-4.75, 3.88, 36.41], [-5.52, 6.09, 34.12], [-4.74, 3.89, 31.85], [-6.32, 6.2, 27.58], [-4.04, 3.97, 27.0], [-7.85, 5.36, 36.41], [-8.62, 0.2, 34.12], [-7.84, 5.36, 31.85], [-8.17, 0.65, 29.5], [-9.48, 6.75, 26.94], [-6.3, 0.94, 36.41], [-7.07, 3.14, 34.12], [-6.29, 0.94, 31.85], [-6.94, 3.77, 29.47], [-6.33, 1.94, 27.07], [-12.5, 3.88, 36.41], [-13.27, 6.09, 34.12], [-12.5, 3.89, 31.85], [-13.13, 6.02, 29.5], [-13.4, 4.0, 27.0], [-10.95, 6.83, 36.41], [-11.72, 1.67, 34.12], [-10.94, 6.83, 31.85], [-11.74, 1.71, 29.8], [-11.32, 1.72, 26.95], [-9.4, 2.41, 36.41], [-10.17, 4.62, 34.12], [-9.39, 2.41, 31.85], [-10.2, 4.73, 29.63], [-9.09, 3.71, 26.98], [-0.09, 5.36, 36.41], [-0.87, 0.2, 34.12], [-0.09, 5.36, 31.85], [-0.88, 0.07, 29.63], [-0.89, 5.17, 27.18], [-14.05, 0.94, 36.41], [-14.82, 3.14, 34.12], [-14.05, 0.94, 31.85], [-14.97, 3.09, 29.56], [-14.09, 0.08, 27.01], [-3.19, 6.83, 36.41], [-3.97, 1.67, 34.12], [-3.19, 6.83, 31.85], [-4.37, 1.37, 29.45], [-3.37, 7.05, 27.01], [-1.64, 2.41, 36.41], [-2.42, 4.62, 34.12], [-1.64, 2.41, 31.85], [-2.55, 4.34, 29.69], [-1.1, 1.97, 27.1]], "largest_force_eV_per_A": 0.075}, "notes_on_the_results": {"known_limit": "Against measurements of liquid metals on crystals with a gap, this method's works of separation did worse than predicting no change. They are those of ideal, clean faces, and can be many times the measured ones, above all on diamond, SiC and nitrides. ", "warnings": ["The joined cell has rearranged, moving an atom of In in In by 2.3 Å, and another search could end elsewhere.", "The calculated cell of In differs in shape from its measured one by over 5%, so the fit and the strains may not be the real crystal's."]}, "run_times": ["structure search with the learned potential PET-MAD and D3 (260 atoms): 1,019 s on 16 vCPUs (AMD EPYC).", "r²SCAN+rVV10 potentials and edges of a bulk crystal in our DFT code (20 atoms): 11 s on 16 vCPUs (AMD EPYC).", "HSE06 band edges of a bulk crystal in our DFT code (20 atoms): 8 s on 16 vCPUs (AMD EPYC).", "r²SCAN+rVV10 relaxation of a slab in our DFT code, 3 runs (50 to 260 atoms): 61 to 2,673 s each on 16 vCPUs (Intel Xeon).", "r²SCAN+rVV10 single point of a slab in our DFT code, 3 runs (50 to 260 atoms): 28 to 514 s each on 16 vCPUs (AMD EPYC, Intel Xeon)."]}